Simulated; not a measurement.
{"material": "amorphous SiO₂/largely crystalline HfO₂ with an oxide layer of 75% Ba and 25% Ca", "family": "dipole layers between amorphous silica and largely crystalline hafnia", "design": {"dopant": "Ca", "codopant": "Ba", "share": 75}, "added_cations_1e14_per_cm2": {"Ba": 5.44, "Ca": 1.81}, "method": "Learned potentials made this structure. NEP89 quenched the two films, and PET-MAD relaxed them, and then, with every mass set to 25 u, melted the middle of the stack at 5000 K, held it at 3200 K for 4.5 ps, cooled it to 1400 K in 9 ps and then to 100 K, and relaxed it. r²SCAN at 500 eV (PAW, Γ point, dipole correction) then relaxed it for up to 12 steps, towards 0.12 eV/Å. Atoms tagged 0 stayed where the potentials put them, and those tagged 2 moved as one body. The undoped stacks' and crystalline oxides' values were calculated beforehand in the DFT code, with the same PAW files. A threshold shift is the vacuum step of a blank, which is the same stack with a layer of HfO₂, less this stack's.", "check_against_measurements": "This method missed its check: for six elements, differences between mean shifts were 0.32 V off, where 0.25 was allowed and predicting no change gives 0.44. That supports a large change's direction, and not its size. The other quantities are unchecked. No measured shift was compared for Ba. No measured shift was compared for Ca.", "limits": "There is no silicon channel, gate metal or fixed charge, and the layer was put at the interface by hand. The potentials have no explicit long-range electrostatics. PET-MAD's energies favour large dipoles more than r²SCAN's do, so it probably exaggerates differences between layers. The slab's free faces can set its gap. The melt's height is fixed by an assumed volume for each oxide, which the added thickness mostly repeats.", "note": "This is one small glass. Its step scatters from glass to glass by 0.6 to 1.2 V, depending on the layer, so only the mean of many is a prediction. A state's shares are as the DFT code divides it among the atoms, and another division would give other shares.", "zero_of_the_shifts": "The blank only adds HfO₂ to HfO₂, which should shift nothing, yet its vacuum step lies 0.26 ± 0.05 V from that of the stack with no layer, for an unknown cause. So the zero of these shifts is unsure by about that much, and those from the blank were mostly more negative than the measured ones.", "threshold_shift_of_all_cells_V": {"mean": -1.33, "standard_error": 0.085, "cells": 128, "mean_from_the_stack_with_no_layer": -1.065}, "r2SCAN": {"vacuum_step_hafnia_less_silica_eV": -0.764, "slab_gap_eV": 4.086, "highest_filled_state_shares": {"O": 0.91, "Si": 0.0, "Hf": 0.03, "Ba": 0.04, "Ca": 0.02}, "lowest_empty_state_shares": {"O": 0.55, "Si": 0.03, "Hf": 0.33, "Ba": 0.07, "Ca": 0.03}, "threshold_shift_V": -0.737, "largest_force_left_eV_per_angstrom": 0.111, "dopants": {"Ba": {"effective_coordination_number": 5.99, "oxygen_bond_angstrom": 2.75, "share_of_its_oxygens_on_Si": 0.42, "share_of_its_oxygens_on_Hf": 0.61}, "Ca": {"effective_coordination_number": 4.55, "oxygen_bond_angstrom": 2.302, "share_of_its_oxygens_on_Si": 0.2, "share_of_its_oxygens_on_Hf": 0.8}}, "Si_O_Si_bridges": 45, "oxygens_on_one_Si": 6, "O_O_bonds": 0}, "structure_from_the_learned_potentials": {"cell_angstrom": [10.5, 10.5, 30.0], "elements": "O Si O O O O Si O O O Si O O O Si O O Si O Si O Si O O O Si O Si Si O Si Si O O O O Si O O O O O Si O O O O O Si Si Si Si O O O O O O O O Si O O Si Si Si O O Si O Si O O Hf O Hf Hf Hf Hf O Hf O Hf Hf O O Hf O Hf O Hf O Hf O O Hf O O O Hf O Hf O O O O O O O O O O Hf O O O O O O O O O O O Hf Hf Hf O Hf O O Hf O O O O Hf O Hf O Hf O O O O Ba Ba O Ba O Ba Ba O O Ca Ca Ba O O O", "tags": "0101000010011010010001010111010000100011110111101101010110111110100100111122112212211212121122221111122122211221212221111222122111121211122221211111111111111111", "positions_angstrom": [[2.121, 7.28, 5.474], [6.673, 8.822, 10.173], [10.264, 1.556, 8.208], [8.499, 3.217, 14.09], [2.691, 8.242, 7.963], [8.355, 8.876, 7.028], [4.831, 10.38, 6.357], [0.05, 10.174, 6.248], [6.292, 3.156, 12.976], [6.27, 8.581, 8.596], [0.687, 0.964, 6.985], [10.243, 9.312, 11.626], [1.234, 2.685, 10.334], [10.127, 7.461, 5.845], [0.306, 7.775, 11.515], [0.096, 8.623, 8.26], [5.405, 4.219, 6.623], [4.404, 5.268, 10.163], [1.073, 3.748, 7.813], [0.381, 2.865, 8.968], [3.674, 9.359, 5.779], [8.721, 3.906, 10.537], [3.021, 3.514, 5.95], [7.916, 9.796, 10.573], [0.8, 4.905, 5.49], [7.184, 4.207, 13.899], [7.449, 5.625, 13.043], [6.107, 3.029, 11.366], [0.868, 6.426, 6.057], [6.614, 4.374, 15.344], [1.425, 3.586, 6.238], [3.498, 0.993, 8.58], [4.831, 1.484, 5.883], [4.603, 10.494, 7.95], [5.466, 1.63, 10.976], [6.742, 6.724, 6.866], [9.913, 8.779, 6.798], [4.023, 2.496, 8.182], [3.332, 0.57, 10.139], [9.58, 3.756, 9.235], [9.079, 1.072, 12.291], [5.418, 4.439, 11.088], [6.857, 8.356, 7.11], [3.146, 4.294, 9.921], [1.594, 7.579, 12.489], [7.488, 2.892, 10.56], [3.796, 6.526, 11.04], [1.055, 6.288, 7.676], [2.703, 6.322, 12.322], [7.999, 6.393, 11.7], [1.317, 7.613, 8.566], [8.719, 9.976, 12.025], [0.813, 2.128, 5.835], [8.025, 9.318, 13.287], [2.126, 0.716, 7.727], [4.164, 0.038, 12.711], [1.799, 4.992, 11.974], [6.137, 9.443, 6.114], [9.617, 3.618, 11.856], [1.059, 7.354, 10.128], [4.583, 0.324, 11.212], [9.511, 6.916, 11.947], [3.067, 2.677, 12.212], [5.452, 5.758, 7.237], [9.491, 2.493, 13.026], [3.242, 7.932, 6.445], [4.287, 6.706, 6.63], [5.325, 9.449, 10.782], [4.372, 2.923, 6.639], [5.309, 5.519, 8.843], [2.338, 3.631, 11.192], [6.925, 7.491, 11.137], [9.266, 4.489, 18.629], [8.203, 6.149, 19.012], [2.584, 3.458, 22.505], [4.335, 4.872, 22.991], [4.556, 5.522, 18.677], [9.63, 3.596, 20.36], [4.334, 10.12, 23.005], [6.089, 5.984, 22.711], [6.037, 8.651, 20.457], [9.583, 3.455, 22.509], [0.834, 4.87, 22.991], [1.013, 0.509, 19.074], [0.556, 2.168, 20.118], [2.584, 0.732, 22.709], [9.391, 8.802, 20.402], [4.333, 8.746, 24.476], [1.108, 2.274, 15.738], [7.83, 3.497, 24.464], [4.31, 0.719, 19.37], [7.673, 7.478, 20.466], [9.585, 2.204, 24.093], [2.584, 8.706, 22.521], [4.331, 3.5, 24.462], [0.835, 10.118, 23.005], [0.884, 4.655, 20.896], [7.706, 10.005, 20.841], [8.081, 1.173, 17.033], [2.463, 9.734, 16.361], [4.346, 2.193, 20.746], [7.836, 4.87, 22.995], [0.834, 6.304, 24.522], [9.992, 7.218, 19.401], [4.335, 1.061, 24.521], [6.082, 3.46, 22.507], [6.082, 8.708, 22.521], [5.863, 1.918, 18.792], [7.865, 4.707, 20.903], [0.835, 1.06, 24.523], [0.837, 3.499, 24.462], [8.026, 2.259, 20.109], [2.585, 7.451, 24.1], [4.413, 4.691, 20.795], [7.84, 6.304, 24.525], [9.584, 0.727, 22.714], [6.086, 0.733, 22.711], [4.339, 9.328, 15.815], [2.667, 1.827, 18.932], [7.66, 7.263, 17.502], [0.757, 9.714, 20.74], [9.586, 5.982, 22.707], [9.583, 8.704, 22.52], [4.334, 6.305, 24.52], [6.162, 3.338, 20.359], [7.833, 10.118, 23.007], [6.085, 2.208, 24.092], [4.238, 6.387, 17.004], [2.571, 3.385, 20.31], [0.799, 0.675, 17.083], [10.471, 3.747, 16.2], [2.585, 2.209, 24.091], [4.423, 9.903, 20.892], [2.583, 5.984, 22.706], [2.743, 4.704, 18.82], [1.177, 8.337, 16.083], [7.617, 0.741, 18.836], [7.835, 1.059, 24.526], [9.586, 7.45, 24.1], [0.835, 8.746, 24.476], [6.086, 7.453, 24.102], [2.756, 9.86, 18.483], [7.83, 8.744, 24.478], [4.856, 7.32, 19.529], [0.338, 2.182, 13.809], [1.989, 5.71, 15.901], [9.28, 9.233, 16.229], [6.023, 9.839, 18.758], [4.495, 2.028, 14.629], [2.258, 0.59, 14.937], [2.151, 7.431, 20.229], [5.282, 8.251, 13.561], [8.126, 5.388, 10.469], [3.515, 6.351, 13.674], [8.346, 3.455, 16.66], [5.536, 8.138, 17.234], [1.658, 0.473, 12.445], [6.372, 4.687, 18.782], [9.479, 10.153, 18.871], [2.739, 3.254, 15.762]]}, "structure_after_r2SCAN": {"cell_angstrom": [10.5, 10.5, 30.0], "elements": "O Si O O O O Si O O O Si O O O Si O O Si O Si O Si O O O Si O Si Si O Si Si O O O O Si O O O O O Si O O O O O Si Si Si Si O O O O O O O O Si O O Si Si Si O O Si O Si O O Hf O Hf Hf Hf Hf O Hf O Hf Hf O O Hf O Hf O Hf O Hf O O Hf O O O Hf O Hf O O O O O O O O O O Hf O O O O O O O O O O O Hf Hf Hf O Hf O O Hf O O O O Hf O Hf O Hf O O O O Ba Ba O Ba O Ba Ba O O Ca Ca Ba O O O", "tags": "0101000010011010010001010111010000100011110111101101010110111110100100111122112212211212121122221111122122211221212221111222122111121211122221211111111111111111", "positions_angstrom": [[2.121, 7.28, 5.474], [6.637, 8.839, 10.177], [10.264, 1.556, 8.208], [8.51, 3.288, 14.091], [2.691, 8.242, 7.963], [8.355, 8.876, 7.028], [4.831, 10.38, 6.357], [0.05, 10.174, 6.248], [6.377, 3.109, 12.882], [6.27, 8.581, 8.596], [0.687, 0.964, 6.985], [10.164, 9.301, 11.661], [1.191, 2.714, 10.356], [10.127, 7.461, 5.845], [0.264, 7.778, 11.51], [0.096, 8.623, 8.26], [5.405, 4.219, 6.623], [4.368, 5.275, 10.147], [1.073, 3.748, 7.813], [0.381, 2.865, 8.968], [3.674, 9.359, 5.779], [8.603, 3.922, 10.391], [3.021, 3.514, 5.95], [7.859, 9.845, 10.575], [0.8, 4.905, 5.49], [7.168, 4.219, 13.824], [7.426, 5.608, 12.944], [6.061, 2.997, 11.294], [0.868, 6.426, 6.057], [6.552, 4.454, 15.237], [1.425, 3.586, 6.238], [3.498, 0.993, 8.58], [4.831, 1.484, 5.883], [4.603, 10.494, 7.95], [5.464, 1.553, 11.005], [6.742, 6.724, 6.866], [9.913, 8.779, 6.798], [4.023, 2.496, 8.182], [3.298, 0.569, 10.127], [9.56, 3.756, 9.162], [9.054, 1.1, 12.318], [5.326, 4.403, 11.095], [6.857, 8.356, 7.11], [3.094, 4.322, 9.882], [1.535, 7.571, 12.501], [7.355, 2.925, 10.338], [3.763, 6.536, 11.017], [1.055, 6.288, 7.676], [2.686, 6.351, 12.314], [7.963, 6.379, 11.613], [1.317, 7.613, 8.566], [8.653, 10.01, 12.032], [0.813, 2.128, 5.835], [7.915, 9.381, 13.28], [2.126, 0.716, 7.727], [4.07, -0.013, 12.702], [1.801, 5.004, 11.981], [6.137, 9.443, 6.114], [9.421, 3.65, 11.755], [1.055, 7.392, 10.131], [4.523, 0.282, 11.217], [9.483, 6.872, 11.871], [3.092, 2.686, 12.156], [5.452, 5.758, 7.237], [9.444, 2.577, 12.965], [3.242, 7.932, 6.445], [4.287, 6.706, 6.63], [5.264, 9.416, 10.771], [4.372, 2.923, 6.639], [5.309, 5.519, 8.843], [2.326, 3.655, 11.181], [6.901, 7.512, 11.121], [9.303, 5.102, 18.596], [8.25, 6.767, 19.009], [2.6, 4.132, 22.505], [4.35, 5.546, 22.991], [4.609, 6.182, 18.677], [9.665, 4.239, 20.358], [4.35, 10.793, 23.004], [6.104, 6.658, 22.711], [6.047, 9.314, 20.464], [9.599, 4.128, 22.509], [0.85, 5.543, 22.991], [1.045, 1.131, 19.086], [0.54, 2.803, 20.088], [2.6, 1.406, 22.708], [9.399, 9.444, 20.415], [4.349, 9.419, 24.476], [1.109, 2.589, 15.585], [7.846, 4.17, 24.464], [4.337, 1.388, 19.379], [7.673, 8.135, 20.414], [9.601, 2.877, 24.093], [2.599, 9.38, 22.521], [4.347, 4.174, 24.462], [0.851, 10.791, 23.004], [0.92, 5.318, 20.878], [7.722, 10.654, 20.844], [8.143, 1.735, 17.065], [2.488, 10.163, 16.442], [4.377, 2.877, 20.735], [7.852, 5.544, 22.994], [0.85, 6.978, 24.522], [10.009, 7.871, 19.39], [4.351, 1.735, 24.521], [6.097, 4.133, 22.507], [6.098, 9.381, 22.521], [5.907, 2.563, 18.812], [7.906, 5.381, 20.892], [0.851, 1.734, 24.523], [0.853, 4.172, 24.462], [8.05, 2.916, 20.129], [2.6, 8.125, 24.1], [4.401, 5.374, 20.784], [7.856, 6.977, 24.525], [9.6, 1.4, 22.713], [6.102, 1.406, 22.711], [4.388, 9.925, 15.853], [2.672, 2.465, 18.966], [7.718, 7.84, 17.461], [0.774, 10.364, 20.744], [9.602, 6.656, 22.707], [9.598, 9.377, 22.52], [4.35, 6.979, 24.52], [6.206, 3.988, 20.359], [7.849, 10.791, 23.006], [6.101, 2.882, 24.092], [4.417, 6.949, 16.936], [2.604, 4.066, 20.299], [0.86, 1.127, 17.078], [10.544, 4.114, 16.079], [2.601, 2.882, 24.09], [4.454, 10.582, 20.896], [2.599, 6.658, 22.706], [2.798, 5.334, 18.751], [1.301, 8.664, 16.331], [7.645, 1.375, 18.862], [7.851, 1.732, 24.526], [9.602, 8.124, 24.1], [0.85, 9.419, 24.476], [6.102, 8.127, 24.102], [2.802, 10.475, 18.538], [7.846, 9.418, 24.478], [4.859, 8.002, 19.495], [0.363, 2.405, 13.649], [2.099, 5.968, 15.993], [9.396, 9.635, 16.378], [6.059, 10.482, 18.762], [4.492, 2.071, 14.545], [2.126, 0.793, 14.859], [2.167, 8.087, 20.22], [5.275, 8.309, 13.663], [8.042, 5.421, 10.335], [3.513, 6.432, 13.655], [8.416, 3.95, 16.619], [5.615, 8.782, 17.26], [1.577, 0.521, 12.41], [6.41, 5.345, 18.803], [9.506, 10.77, 18.89], [2.785, 3.465, 15.654]]}, "run_times": ["melt and quench of 2 cells with the learned potential PET-MAD, 64 runs (160 atoms): 2,040 to 4,809 s each on 4 vCPUs (AMD EPYC, Intel Xeon).", "r²SCAN relaxation, 128 runs (160 atoms): 93 to 1,182 s each on 16 vCPUs (AMD EPYC, Intel Xeon).", "HSE06 single point, 4 runs (160 atoms): 399 to 710 s each on 16 vCPUs (AMD EPYC, Intel Xeon)."]}